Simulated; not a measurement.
{"formula": "La5Sn2OSe", "space_group": "P4/mmm", "property": "Bader charges", "method": {"name": "r²SCAN+rVV10, with Bader's analysis of the density", "program": "our DFT code", "known_error": "In our tests on over 100 crystals, our DFT code's and VASP's mean charges of an element differed by 0.01 e in the median, and by about 0.3 e at most, in perchlorates, where our DFT code's match a calculation with all the electrons."}, "notes": ["Sites are numbered by element in the order of the structure's list, and are given only where an element's atoms differ by 0.05 e or more.", "A Bader charge is not an oxidation state: in a salt it's usually smaller, and in an alloy it also counts how the atoms share the space.", "Our own script averages the atoms' charges, and gives any maximum of the density on a bond between two like atoms of a non-metal or metalloid to those atoms.", "Electrons between the atoms, as in an electride, count as an atom's unless the density has a maximum there.", "The values leave out spin–orbit coupling."], "caution": "The crystal's structure or ground state is in some doubt; see the notes after the results.", "values": {"mean_charges_e": {"La": 1.37, "Sn": -1.93, "O": -1.42, "Se": -1.54}, "charges_of_unlike_sites_e": {"La1": 1.51, "La2": 1.26, "La3": 1.4}, "mean_basin_volumes_Å3": {"La": 25.4, "Sn": 44.7, "O": 12.7, "Se": 38.9}}, "structure": {"cell": {"a": 4.742, "c": 11.916}, "sites": [["La", "1a", 0, 0, 0], ["La", "2e", 0, 0.5, 0.5], ["La", "2h", 0.5, 0.5, 0.2437], ["Sn", "2g", 0, 0, 0.2852], ["O", "1d", 0.5, 0.5, 0.5], ["Se", "1c", 0.5, 0.5, 0]], "relaxed_in": "r²SCAN+rVV10", "starting_structure": "a calculated one from the Alexandria database"}, "ground_state": {"method": "r²SCAN+rVV10", "program": "our DFT code", "energy_above_hull_meV_per_atom": 84, "magnetic_order": "ferromagnetic", "kind_of_order_is_decided_in_this_method": false}, "notes_on_the_results": {"notes": ["The remaining notes are on the crystal's structure and ground state.", "The magnetic order is undecided, since the lowest states are too close to rank with confidence. DFT often gives a metal weak moments that the real one lacks, so this one's may not be real."]}, "run_times": {"this_property": ["Our DFT code, r²SCAN+rVV10 single point with Bader charges (9 atoms, 384 k-points, spin-polarised): 36 s on 16 vCPUs (AMD EPYC)."]}}